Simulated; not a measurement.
{"formula": "NiNb3S6", "space_group": "P6_322", "property": "surface energy and work function", "of": {"face": "(0 0 0 1)", "termination": "half a plane of Ni, with 3 S at 1.44 Å beneath it as cut"}, "method": {"name": "r²SCAN on a slab", "program": "dft", "known_error": "In our r²SCAN tests on four faces of Fe and Ni, work functions were 0.25 to 1.0 eV too low, and Fe's mean surface energy matched measurement; other magnets' are untested."}, "notes": ["Those differ slightly, which adds to the error of any difference between the runs, and can by itself fail a check.", "The slab was started in the crystal's magnetic order, and no other was tried at the face.", "The surface stress is rough: in our test on one face of a metal, it went from 0.8 to 1.9 N/m with the mesh and the thickness.", "The moments are sizes, for each element's outermost atoms, however deep those lie. Each is within a sphere whose radius is about 0.4 of its atom's shortest bond, so a change in that bond at the face changes the value by that alone.", "The cut leaves half of one plane on each side, and a face that ends in a whole plane can have very different values.", "The cut breaks 10.3 Ni–S (2.40 to 2.41 Å) and 3.4 Ni–Nb (3.03 Å) bonds per nm², for the two new faces together.", "The slab is bare and stoichiometric. A learned potential (PET-OMat) chose its cut and starting positions, from which r²SCAN relaxed it. A reconstruction may have been missed, and no other thickness was tried.", "The remaining notes are on the crystal's structure and ground state.", "Without a U, r²SCAN can turn an insulating sulfide or selenide with moments into a metal, as r²SCAN did GaV₄S₈ in our tests, though most such metals had no gap in HSE06 either.", "r²SCAN can give a metal moments that are too large, or that the real one lacks, and can choose the wrong order."], "structure": {"cell": {"a": 5.801, "c": 11.974}, "sites": [["Ni", "2c", "1/3", "2/3", 0.25], ["Nb", "2a", 0, 0, 0], ["Nb", "4f", "1/3", "2/3", 0.5032], ["S", "12i", -0.0022, 0.3321, 0.6301]], "relaxed_in": "r²SCAN", "starting_structure": "a measured one from the Crystallography Open Database", "slab": {"atoms": 40, "thickness_A": 12.0, "surface_cell": {"a": 5.8, "b": 10.06, "gamma": 90.0}}}, "values": {"surface_energy_J_per_m2": 0.54, "work_function_eV": 4.95, "tensile_surface_stress_averaged_over_directions_N_per_m": -0.2, "outer_atoms_move_out_from_slab_middle_A": {"Ni": -0.46}, "moment_within_spheres_of_topmost_atoms_μB": {"Ni": 0.83}, "their_moment_within_spheres_in_the_crystal_μB": {"Ni": 1.22}}, "ground_state": {"method": "r²SCAN", "program": "dft", "energy_above_hull_meV_per_atom": 0, "magnetic_order": "antiferromagnetic"}, "notes_on_the_results": {"notes": ["Another cut of this face gives 0.59 J/m², as the mean of its two sides."]}, "run_times": {"this_property": ["The learned potential PET-OMat, first guess at the structure, which DFT may not use (40 atoms): 10 s on 4 vCPUs (AMD EPYC).", "The learned potential PET-OMat, screening and relaxations of candidate slabs, 5 runs: from 10 s (at most 96 atoms) to 3.8 min (at most 96 atoms, 5 faces) on 16 vCPUs, summing to 9.3 min.", "r²SCAN relaxation in a fixed cell, 3 runs (28 k-points, spin-polarised, cell with vacuum): from 3.4 min (40 atoms, 5 steps) to 6.9 min (80 atoms, 6 steps) on 16 vCPUs (AMD EPYC), summing to 15 min.", "r²SCAN relaxation in a fixed cell, 2 runs (120 atoms, 12 k-points, spin-polarised, cell with vacuum): 8.3 min (6 steps) and 23 min (11 steps) on 32 vCPUs (AMD EPYC).", "r²SCAN single point, 5 runs (spin-polarised): from 2.7 min (40 atoms, 60 k-points, cell with vacuum) to 12 min (40 atoms, 360 k-points) on 16 vCPUs (AMD EPYC), summing to 30 min.", "r²SCAN single point, 4 runs (spin-polarised): from 6.1 min (80 atoms, 50 k-points, cell with vacuum) to 29 min (120 atoms, 25 k-points, cell with vacuum) on 32 vCPUs, summing to 58 min.", "r²SCAN relaxation in a fixed cell (80 atoms, 28 k-points, spin-polarised, cell with vacuum, 7 steps): 3.7 h on 16 vCPUs (AMD EPYC).", "Together these used 121 vCPU-hours.", "These runs were for 6 cuts of its faces together."]}}